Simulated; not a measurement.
{"material": "amorphous Hf₅₇Al₄₃ oxynitride with 18% N", "family": "amorphous high-κ oxides", "design": {"base": "Hf", "second": "Al", "second_percent": 43, "third": null, "third_percent": 0, "fourth": null, "fourth_percent": 0, "nitrogen": 18}, "nominal_atomic_percent": {"Al": 16.3, "Hf": 21.61, "N": 11.18, "O": 50.91}, "method": "One cell of this glass, which learned potentials quenched from the melt and DFT then relaxed. One cell's values scatter about the glass's. Springs kept the hot anions from pairing. So fast a quench leaves more disorder than a real glass has, and the composition may really crystallise or unmix. VASP then calculated the cells in r²SCAN+rVV10 at one k-point, without spin. A cell counts as relaxed if no force is over 0.15 eV/Å. A learned potential proposes how the ions follow a strain or a field, and directions in which it slides are pinned. That can leave one cell's modulus a fifth too high. The moduli are Voigt's averages, an upper bound. Neighbours are counted within 1.32 times the cation's usual distance to its three nearest anions, and their means are over the cations. The mean bond length averages each kind of bond's median. The formation energy is from the elements' crystals and molecules, whose runs had their own cutoff and k-meshes, with no correction. The electrons' responses are plain r²SCAN's. The spectrum is of independent electrons on a finer mesh, with the empty bands raised by HSE06's shift. Tauc's line is fitted where α is 30,000 to 200,000 per cm, and no gap is given where it ends well below the cells' lowest transitions. The index is at 633 nm, from ε∞ in a finite field, with that spectrum's dispersion.", "check_against_measurements": {"summary": "Against measurements on dense films and bulk glasses of oxides and oxynitrides, this method's mean error, and its root-mean-square error in a change, were: density 1% low and 5% (45 cases); Young's modulus 18% low and 21% (29 cases); index 1% high and 3% (34 cases); dielectric constant κ 3% low and 37% (76 cases); Tauc gap 13% low and 23% (31 cases, and 1 with no value). Over amorphous materials of all sorts, they were 1% high and 2% for 50 bond lengths, and 1% high and 13% for 53 coordination numbers. No formation energy or thermal conductivity was compared.", "properties": {"density": {"bar": "met", "least_change_taken_as_resolved": "12%"}, "Young's modulus": {"bar": "missed, with an error in a change of 21% (23% among films), against a bar of 11% and 64% for predicting no change", "least_change_taken_as_resolved": "26%"}, "refractive index": {"bar": "missed, with an error in a change of 4.1% among films, against a bar of 3.5% and 19% for predicting no change", "least_change_taken_as_resolved": "7%"}, "dielectric constant κ": {"bar": "missed, with an error in a change of 37% (45% among films), against a bar of 15% and 90% for predicting no change", "least_change_taken_as_resolved": "57%"}, "Tauc gap": {"bar": "missed, with an error in a change of 23%, against a bar of 9% and 39% for predicting no change", "least_change_taken_as_resolved": "26%"}, "mean bond length": {"bar": "missed, with an error in a change of 2.7% among films, against a bar of 2% and 22% for predicting no change", "least_change_taken_as_resolved": "4%"}, "mean coordination number": {"bar": "missed, with an error in a change of 13% (15% among films), against a bar of 10% and 69% for predicting no change", "least_change_taken_as_resolved": "17%"}}}, "atoms_in_the_cell": {"Al": 17, "Hf": 21, "N": 11, "O": 51}, "density_g_per_cm3": 7.273, "youngs_modulus_gpa": 160.266, "mean_coordination": 5.368, "mean_bond_length_angstrom": 2.002, "formation_energy_ev_per_atom": -3.139, "static_dielectric_constant": 14.565, "refractive_index": 2.051, "tauc_gap_ev": 4.409, "bulk_modulus_gpa": 144.584, "shear_modulus_gpa": 60.926, "electronic_dielectric_constant": 4.062, "hse06_gap_between_levels_at_gamma_ev": 4.344, "failures": [], "structure_from_the_learned_potential": {"cubic_cell_side_angstrom": 10.59, "positions_angstrom": {"Al": [[0.999, 9.418, 5.557], [3.338, 3.515, 0.709], [8.574, 9.817, 0.039], [1.032, 2.283, 7.752], [8.23, 1.932, 1.518], [0.069, 0.288, 1.883], [8.181, 9.833, 4.912], [4.565, 7.682, 5.565], [4.978, 4.85, 5.353], [3.63, 6.735, 8.374], [5.464, 9.337, 3.154], [3.085, 8.315, 0.278], [1.415, 4.697, 9.758], [1.708, 10.546, 9.729], [7.158, 6.946, 4.992], [6.376, 9.235, 7.516], [2.038, 8.443, 3.106]], "Hf": [[8.824, 5.648, 0.012], [3.821, 0.21, 7.072], [4.745, 6.218, 2.469], [9.209, 2.601, 9.43], [6.138, 1.626, 4.211], [9.491, 2.038, 4.734], [6.298, 7.68, 10.395], [6.239, 3.734, 0.075], [8.19, 4.52, 3.209], [9.56, 10.213, 7.571], [0.331, 7.338, 8.632], [6.843, 5.629, 7.849], [5.19, 0.681, 10.23], [9.58, 4.629, 6.822], [3.241, 2.578, 5.095], [3.032, 0.522, 2.26], [0.931, 5.743, 2.014], [2.024, 6.007, 5.509], [6.778, 2.097, 7.341], [4.1, 3.593, 7.92], [9.178, 7.806, 2.436]], "N": [[5.485, 2.588, 9.094], [7.765, 1.37, 5.542], [6.822, 5.675, 10.072], [8.414, 3.613, 0.546], [4.745, 4.574, 1.286], [0.264, 3.617, 8.769], [9.213, 4.056, 4.81], [3.263, 4.41, 6.062], [8.07, 3.754, 8.098], [9.422, 5.742, 2.147], [4.909, 1.578, 5.992]], "O": [[1.632, 8.738, 9.889], [8.261, 7.636, 0.592], [3.243, 7.257, 6.732], [0.441, 8.79, 7.167], [9.452, 9.112, 9.223], [2.42, 2.045, 3.41], [3.317, 0.275, 9.032], [2.309, 10.519, 5.847], [3.885, 9.833, 0.738], [8.142, 6.052, 6.259], [9.442, 9.616, 1.604], [4.924, 0.555, 3.041], [7.075, 10.273, 3.593], [9.198, 6.246, 8.624], [6.557, 1.723, 0.788], [1.425, 5.202, 3.805], [7.874, 9.368, 6.619], [1.726, 4.216, 0.968], [6.783, 9.733, 10.477], [4.928, 3.445, 4.179], [6.666, 5.74, 3.659], [4.893, 9.136, 6.573], [4.268, 7.657, 9.761], [3.652, 9.113, 3.336], [5.745, 6.387, 6.097], [0.561, 0.735, 8.529], [0.068, 2.486, 6.309], [1.291, 10.102, 2.977], [7.476, 2.656, 3.023], [4.774, 5.443, 8.358], [9.084, 0.976, 0.23], [2.857, 7.144, 1.709], [5.88, 8.157, 4.441], [5.661, 7.885, 1.802], [8.402, 1.111, 8.274], [6.587, 7.738, 8.368], [1.552, 7.96, 4.743], [0.483, 6.017, 6.793], [2.949, 3.744, 9.541], [5.959, 3.965, 6.665], [3.98, 6.288, 4.341], [8.477, 8.065, 4.295], [1.35, 0.636, 0.717], [2.682, 2.154, 7.214], [5.863, 0.19, 8.216], [0.299, 6.068, 10.495], [9.975, 10.318, 5.314], [0.548, 7.716, 2.37], [9.717, 1.549, 2.712], [2.052, 6.179, 8.874], [3.814, 1.838, 0.828]]}}, "structure_relaxed_by_dft": {"cubic_cell_side_angstrom": 10.573, "positions_angstrom": {"Al": [[1.005, 9.396, 5.57], [3.319, 3.505, 0.736], [8.556, 9.753, 0.047], [1.025, 2.288, 7.729], [8.22, 1.916, 1.511], [0.064, 0.302, 1.829], [8.163, 9.854, 4.918], [4.553, 7.674, 5.558], [4.977, 4.845, 5.355], [3.624, 6.721, 8.369], [5.456, 9.318, 3.133], [3.069, 8.296, 0.284], [1.418, 4.694, 9.759], [1.705, 10.534, 9.691], [7.15, 6.942, 4.99], [6.362, 9.218, 7.509], [2.025, 8.434, 3.098]], "Hf": [[8.816, 5.652, 0.02], [3.826, 0.216, 7.056], [4.738, 6.217, 2.493], [9.203, 2.596, 9.423], [6.12, 1.605, 4.19], [9.471, 2.043, 4.704], [6.276, 7.649, 10.378], [6.213, 3.715, 0.088], [8.151, 4.505, 3.162], [9.539, 10.181, 7.562], [0.325, 7.309, 8.608], [6.839, 5.623, 7.834], [5.184, 0.657, 10.216], [9.569, 4.608, 6.806], [3.239, 2.595, 5.082], [3.027, 0.516, 2.248], [0.917, 5.743, 2.024], [2.024, 6.005, 5.505], [6.782, 2.092, 7.324], [4.085, 3.588, 7.923], [9.144, 7.802, 2.456]], "N": [[5.492, 2.578, 9.07], [7.756, 1.312, 5.515], [6.816, 5.652, 10.053], [8.42, 3.612, 0.581], [4.733, 4.588, 1.29], [0.268, 3.626, 8.755], [9.168, 4.052, 4.774], [3.264, 4.413, 6.073], [8.072, 3.729, 8.076], [9.395, 5.755, 2.15], [4.911, 1.592, 5.979]], "O": [[1.627, 8.733, 9.872], [8.241, 7.635, 0.592], [3.24, 7.252, 6.735], [0.454, 8.768, 7.166], [9.436, 9.077, 9.205], [2.421, 2.047, 3.389], [3.314, 0.282, 9.011], [2.312, 10.506, 5.835], [3.884, 9.811, 0.726], [8.133, 6.032, 6.24], [9.431, 9.593, 1.611], [4.928, 0.547, 3.002], [7.063, 10.243, 3.572], [9.172, 6.22, 8.603], [6.555, 1.715, 0.778], [1.425, 5.182, 3.81], [7.858, 9.345, 6.617], [1.712, 4.209, 0.981], [6.766, 9.705, 10.451], [4.929, 3.458, 4.167], [6.65, 5.741, 3.639], [4.891, 9.126, 6.549], [4.253, 7.64, 9.751], [3.638, 9.109, 3.321], [5.737, 6.381, 6.088], [0.557, 0.737, 8.497], [0.042, 2.527, 6.3], [1.29, 10.088, 2.918], [7.465, 2.623, 3.02], [4.771, 5.435, 8.342], [9.08, 0.947, 0.234], [2.836, 7.136, 1.717], [5.857, 8.134, 4.417], [5.644, 7.873, 1.794], [8.391, 1.1, 8.269], [6.568, 7.72, 8.358], [1.566, 7.952, 4.742], [0.486, 6.004, 6.793], [2.951, 3.737, 9.547], [5.966, 3.963, 6.653], [3.953, 6.288, 4.351], [8.459, 8.062, 4.315], [1.356, 0.667, 0.684], [2.674, 2.157, 7.195], [5.85, 0.186, 8.2], [0.303, 6.065, 10.489], [9.977, 10.297, 5.321], [0.529, 7.708, 2.396], [9.707, 1.548, 2.693], [2.055, 6.16, 8.871], [3.827, 1.838, 0.821]]}}, "run_times": ["melt and quench on the learned potential PET-MAD-S 1.6 (with VASP's single points, to correct its pressure), 6 runs (98 to 103 atoms): 3,430 to 7,391 s each on 4 vCPUs (AMD EPYC, Intel Xeon).", "r²SCAN+rVV10 relaxation in VASP, 6 runs (98 to 103 atoms): 255 to 1,037 s each on 16 vCPUs (AMD EPYC, Intel Xeon).", "r²SCAN response to a field in VASP, 4 runs (98 to 103 atoms): 692 to 3,019 s each on 16 vCPUs (AMD EPYC, Intel Xeon).", "r²SCAN+rVV10 force constants in VASP, 4 runs (98 to 103 atoms): 470 to 825 s each on 16 vCPUs (AMD EPYC, Intel Xeon).", "r²SCAN+rVV10 elastic constants in VASP, 6 runs (98 to 103 atoms): 721 to 1,554 s each on 16 vCPUs (AMD EPYC, Intel Xeon).", "HSE06 levels in VASP, 4 runs (98 to 103 atoms): 215 to 262 s each on 16 vCPUs (AMD EPYC).", "r²SCAN optical spectrum in VASP, 4 runs (98 to 103 atoms): 708 to 855 s each on 16 vCPUs (AMD EPYC)."]}